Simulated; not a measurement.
{"material": "amorphous Sn₆₃Ga₃₂Zn₅ oxide", "nominal_atomic_percent": {"Ga": 11.47, "O": 64.16, "Sn": 22.58, "Zn": 1.79}, "how_its_cells_were_made": "The learned potential PET-MAD-S 1.6 cooled 6 melts of about 101 atoms (starting temperature 3200 to 4300 K) at 70 to 240 K/ps, with its pressure corrected to DFT's, to 45% of their starting temperature, and then to 300 K in a few ps. VASP, in r²SCAN+rVV10 without spin, then relaxed each glass's atoms and volume at 0 K. Springs kept the hot anions from pairing. So fast a quench leaves more disorder than a real glass has, and the composition may really crystallise or unmix.", "cell": "Number 3 of 6. One cell's values scatter about the glass's.", "atoms_in_the_cell": {"Ga": 12, "O": 65, "Sn": 23, "Zn": 1}, "structure": {"method": "A learned potential's quench, last relaxed in r²SCAN+rVV10 by our DFT code.", "cubic_cell_side_angstrom": 10.773, "positions_angstrom": {"Ga": [[1.77, 9.05, 4.12], [6.42, 3.86, 6.84], [3.79, 1.7, 7.8], [3.72, 3.51, 5.31], [5.8, 7.62, 5.59], [2.06, 4.35, 2.73], [7.64, 4.87, 10.2], [3.66, 9.9, 10.24], [3.29, 7.39, 7.99], [3.26, 6.54, 4.76], [10.47, 3.07, 4.2], [8.42, 10.52, 8.84]], "O": [[10.7, 3.78, 8.37], [3.25, 8.56, 0.81], [1.57, 8.69, 7.9], [7.94, 3.61, 5.74], [3.79, 2.03, 4.16], [9.54, 5.53, 10.74], [2.9, 6.98, 2.87], [7.91, 1.31, 2.24], [0.98, 0.0, 4.24], [8.09, 2.94, 10.33], [1.74, 7.58, 5.19], [5.77, 4.17, 10.32], [3.58, 3.97, 1.69], [9.71, 9.12, 8.87], [0.14, 8.02, 0.29], [9.98, 7.16, 2.96], [7.64, 4.54, 8.15], [9.46, 1.54, 4.48], [0.53, 2.22, 0.71], [5.28, 2.86, 7.95], [4.15, 7.22, 6.3], [2.79, 3.67, 9.77], [6.42, 1.3, 5.19], [8.49, 10.64, 6.74], [7.95, 0.12, 10.7], [1.24, 2.73, 3.3], [2.71, 4.79, 4.42], [0.32, 0.47, 6.8], [2.27, 6.09, 10.57], [10.02, 6.03, 5.68], [6.92, 9.27, 8.3], [6.34, 8.86, 2.53], [10.2, 8.61, 5.81], [5.31, 0.47, 2.8], [8.38, 8.38, 0.76], [1.85, 10.49, 10.36], [1.07, 8.98, 2.42], [9.24, 3.68, 3.02], [5.15, 6.81, 3.96], [5.91, 9.46, 5.37], [10.77, 3.6, 5.87], [7.45, 7.2, 6.09], [5.48, 9.54, 0.07], [4.43, 0.36, 6.69], [4.12, 8.91, 8.72], [5.16, 4.5, 5.71], [2.91, 1.21, 1.53], [8.91, 9.42, 3.79], [7.38, 6.76, 9.66], [1.86, 1.36, 8.51], [1.98, 6.09, 7.64], [7.09, 1.09, 8.4], [7.53, 5.07, 1.31], [6.04, 3.5, 3.15], [9.99, 0.89, 9.3], [10.05, 6.43, 8.26], [0.76, 5.39, 2.0], [10.23, 0.13, 1.61], [7.88, 6.0, 3.62], [3.56, 9.45, 3.84], [5.06, 6.36, 1.28], [4.11, 1.06, 9.58], [2.72, 2.77, 6.66], [5.7, 1.61, 0.73], [4.6, 6.46, 9.12]], "Sn": [[1.12, 0.89, 2.39], [6.51, 10.7, 6.84], [6.17, 2.27, 9.71], [0.79, 2.4, 7.2], [9.31, 7.43, 9.93], [5.88, 8.06, 9.47], [7.65, 2.4, 3.97], [4.52, 8.16, 2.32], [9.3, 1.57, 0.39], [0.52, 7.28, 6.85], [0.64, 10.27, 8.71], [4.6, 2.28, 2.26], [9.82, 8.95, 1.96], [8.84, 7.45, 4.7], [6.21, 5.49, 2.73], [1.66, 7.28, 1.29], [2.27, 1.84, 10.43], [4.68, 0.18, 4.64], [9.33, 4.73, 7.06], [9.38, 5.46, 2.03], [4.05, 5.14, 10.61], [9.85, 10.53, 5.31], [6.69, 10.55, 1.45]], "Zn": [[1.22, 5.05, 9.2]]}}, "density": {"method": "The volume that VASP's r²SCAN+rVV10 gave after the learned potential's quench.", "known_error": "It was 4% from the measured density (root mean square) in 45 oxide glasses and dense films.", "g_per_cm3": 6.21}, "thermal_conductivity": {"method": "Calculated by the harmonic theory of Allen and Feldman, in r²SCAN+rVV10 without spin, by our plane-wave PAW DFT code. That relaxed the cell's atoms again at its volume, to 0.003 eV/Å, and found its force constants by perturbation theory, at 500 eV and Γ. They were interpolated to 4×4×4 wavevectors, with the long-ranged forces of the Born charges. A mode's diffusivity sums its couplings to the others by the heat flux, and we gave that sum's delta function a Gaussian's standard deviation of 1.1 meV, which is four spacings of the lower half of the modes. The modes have Bose–Einstein statistics, and the structure is frozen at every temperature. Anharmonicity, the long free paths of sound waves, any electrons' heat and a film's interfaces are left out.", "known_error": "It usually reads low, and it failed its check on films. For about 55 bulk oxide glasses at room temperature, it gave a median 0.8 of the measured value, and 0.65 to 1.1 for eight in ten. About a quarter of those were measured as diffusivities, which we multiplied by our own heat capacities. For 19 oxide and nitride films the median was 0.8 too, but that range was 0.5 to 1.6, and it predicted the changes between one laboratory's films no better than assuming none. In–Zn and In–Ga–Zn oxides read 0.45 to 0.75, and no oxide of Hf or Zr could be checked. Other temperatures are nearly unchecked, and the cold values can be much lower still, as Si₃N₄'s was at 100 K.", "at_300_k_w_per_m_k": 0.843, "along_x_y_and_z_at_300_k_w_per_m_k": [0.887, 0.796, 0.845], "by_temperature_w_per_m_k": {"100 K": 0.448, "150 K": 0.605, "200 K": 0.713, "250 K": 0.789, "300 K": 0.843, "400 K": 0.909, "500 K": 0.945, "600 K": 0.967}}, "dielectric_response": {"method": "Perturbation theory in r²SCAN+rVV10 by our DFT code, on a shifted 2×2×2 mesh, with the ions' part from the harmonic modes at Γ. One soft mode can dominate that part in a cell.", "known_error": "These weren't themselves checked against measurements. In 356 oxide cells both constants were a median 2% above those of a method in VASP, whose static constant erred by about 25% against measured oxides. That one was 1.6 to 1.8 times too high for five of nine films with much La or Zr, and only 0.4 to 0.6 of the four highest measured constants, those of Nb₂O₅, SrTa₂O₆, LaLuO₃ and a bismuth borate.", "electronic_dielectric_constant": 4.13, "static_dielectric_constant": 13.3, "mean_born_charges_e": {"Ga": 3.07, "O": -2.05, "Sn": 4.09, "Zn": 2.36}}, "notes_on_the_results": {"remarks": ["1 of the 6 melts showed Bragg peaks at first, and ended amorphous only when cooled again, faster."]}, "run_times": ["r²SCAN+rVV10 relaxation, perturbation theory with a field and Allen–Feldman sums in our DFT code (101 atoms): 680 s on 16 vCPUs (AMD EPYC)."]}